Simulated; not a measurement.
{"material": "HfH₂ on diamond(110)", "family": "contacts to diamond", "design": {"semiconductor": "diamond", "face": "(110)", "contact": "HfH2", "termination": null}, "name": "HfH₂ on diamond(110)", "semiconductor": "diamond", "semiconductor_face": "(110)", "contact": "HfH2", "contact_structure": "relaxed from COD 2310961", "contact_space_group": "I4/mmm", "spin": "none, so any magnetic order is left out", "terminating_element": null, "segregated_element": null, "method": "Periodic cells of alternating semiconductor and contact, each with two interfaces and its own orientation of the contact, which takes the strain. The learned potential PET-MAD chose each cell's endings and arrangement. Our DFT code then relaxed all but the semiconductor's middle in r²SCAN (PAW, 480 eV). A barrier joins r²SCAN's Fermi level to the bulk's HSE06 band edges through the electrostatic potential in that middle, with spin–orbit coupling in the valence edge. It and the interface energy are means of the cell's two interfaces. The interface energy is against the bulk semiconductor and the strained contact, whose strain energy is the learned potential's, at the chemical potentials given, which are in the middle of any range that is left free, and against the pure element for any added atoms. That with no reservoir has each cell at the potentials that favour it least, of those that the two crystals allow. A relaxation has settled once its forces are under 0.12 eV/Å and the next step promises under 0.03 eV, or once they are under 0.35 eV/Å and two steps have gained under 0.03 eV.", "check_against_measurements": {"summary": "This method failed its comparison with measurements on such contacts. Against published hole barriers of 38 contacts on bare or terminated diamond, it was 0.62 eV off (root mean square), and 0.31 eV too high on average. The difference between two contacts or terminations was 0.66 eV off, which ties with the 0.67 eV of predicting none. Compounds and interface energies are unchecked. That comparison came before terminated faces were made to keep their order, and a rerun of most of those cases was no better. The calculated gap is 5.30 eV, against a measured 5.47 (as quoted by Baumann and Nemanich, Journal of Applied Physics 83, 2072, 1998). So these values are this method's, and aren't known to be a real contact's.", "properties": {}}, "notes": ["every interface is clean and at 0 K; the search lets the outer 3 to 4 Å of each crystal mix, which for a reactive metal can take up most or all of the contact, as that may be only 11 Å thick", "the search is short and can miss the lowest arrangement, and the barriers have no image lowering or band bending", "the k-mesh is shifted to leave out the zone's centre, so states at a band's very edge aren't sampled; a negative barrier means that the Fermi level lies in the band, and its size is rough", "VASP supplied the band edges' small steps from the k-mesh to the true extrema, and the spin–orbit shift"], "caution": "Some of these results are doubtful; see the notes after them.", "electron_barrier_eV": 4.39, "hole_barrier_eV": 0.91, "hse06_band_gap_eV": 5.3, "interface_energy_J_per_m2": 3.39, "interface_energy_with_no_reservoir_J_per_m2": 3.84, "values_are": "means over the cells", "cells_without_a_result": 0, "barrier_standard_error_eV": 0.08, "barrier_standard_error_is": "from the 0.14 eV by which such a contact's cells usually scatter", "chemical_potentials_against_the_elements_eV": {"C": 0.0, "Hf": -0.8, "H": -0.4}, "cells": [{"contact_face": "(110)", "contact_strains_percent": [5.6, -3.5], "area_angstrom2": 53.8, "formula": "C179H52Hf30", "electron_barrier_eV": 4.34, "hole_barrier_eV": 0.96, "interface_energy_J_per_m2": 3.29, "k_mesh": [4, 4, 1], "largest_force_eV_per_angstrom": 0.322, "relaxation_settled": true, "thickest_mixed_layer_angstrom": 0.0, "contact_atoms": 82, "contact_atoms_over_3.6_angstrom_from_the_semiconductors": 49, "structure_from_the_learned_potential": {"lattice_angstrom": [[0.0, 7.121, 0.0], [-7.553, 0.0, 0.0], [2.593, 1.169, 33.131]], "species": ["Hf", "Hf", "Hf", "Hf", "Hf", "H", "H", "H", "H", "H", "H", "H", "H", "H", "H", "Hf", "Hf", "Hf", "H", "H", "Hf", "Hf", "C", "C", "C", "C", "C", "C", "C", "C", "C", "C", "C", "C", "C", "C", "C", "C", "C", "C", "C", "C", "C", "C", "C", "C", "C", "C", "C", "C", "C", "C", "C", "C", "C", "C", "C", "C", "C", "C", "C", "C", "C", "C", "C", "C", "C", "C", "C", "C", "C", "C", "C", "C", "C", "C", "C", "C", "C", "C", "C", "C", "C", "C", "C", "C", "C", "C", "C", "C", "C", "C", "C", "C", "C", "C", "C", "C", "C", "C", "C", "C", "C", "C", "C", "C", "C", "C", "C", "C", "C", "C", "C", "C", "C", "C", "C", "C", "C", "C", "C", "C", "C", "C", "C", "C", "C", "C", "C", "C", "C", "C", "C", "C", "C", "C", "C", "C", "C", "C", "C", "C", "C", "C", "C", "C", "C", "C", "C", "C", "C", "C", "C", "C", "C", "C", "C", "C", "C", "C", "C", "C", "C", "C", "C", "C", "C", "C", "C", "C", "C", "C", "C", "C", "C", "C", "C", "C", "C", "C", "C", "C", "C", "C", "C", "C", "C", "C", "C", "C", "C", "C", "C", "C", "C", "C", "C", "C", "C", "C", "C", "Hf", "Hf", "Hf", "Hf", "Hf", "H", "H", "H", "H", "H", "H", "H", "H", "H", "H", "Hf", "Hf", "Hf", "Hf", "Hf", "H", "H", "H", "H", "H", "H", "H", "H", "H", "H", "Hf", "Hf", "Hf", "Hf", "Hf", "H", "H", "H", "H", "H", "H", "H", "H", "H", "H", "Hf", "Hf", "Hf", "Hf", "Hf", "H", "H", "H", "H", "H", "H", "H", "H", "H", "H"], "cartesian_positions_angstrom": [[-3.403, 6.781, -12.228], [-0.382, 1.219, -12.227], [-4.908, 2.649, -12.213], [-6.43, 5.347, -12.214], [-1.896, 4.0, -12.128], [-4.16, 1.161, -11.12], [-7.178, 6.836, -11.124], [-1.89, 0.438, -11.102], [-5.675, 3.994, -10.984], [-4.832, 5.98, -10.959], [-6.5, 2.013, -10.96], [-1.126, 2.587, -10.9], [-2.66, 5.416, -10.902], [-0.333, 4.621, -10.896], [-3.45, 3.379, -10.89], [-5.671, 0.433, -10.1], [-2.703, 1.795, -9.891], [-1.08, 6.2, -9.892], [-5.113, 2.839, -9.106], [-6.224, 5.163, -9.109], [-3.739, 4.989, -9.083], [-0.042, 3.012, -9.088], [-2.288, 3.4, -8.331], [-1.49, 4.601, -8.329], [-2.537, 0.013, -8.2], [-5.204, 3.467, -8.204], [-1.238, 0.861, -8.199], [-6.141, 4.542, -8.2], [-3.809, 0.889, -8.18], [-7.525, 7.103, -8.182], [-6.318, 0.876, -8.101], [-5.019, -0.002, -8.107], [-2.496, 2.668, -6.958], [-1.283, 5.337, -6.958], [-0.007, 6.192, -6.935], [-3.772, 1.812, -6.941], [-5.04, 2.668, -6.927], [-6.284, 5.344, -6.924], [-2.528, 6.248, -6.897], [-1.245, 1.759, -6.902], [-0.002, 2.624, -6.884], [-3.771, 5.388, -6.884], [-5.022, 6.245, -6.873], [-6.303, 1.765, -6.873], [-2.511, 3.565, -5.698], [-1.262, 4.443, -5.693], [-3.773, 4.449, -5.692], [-0.001, 3.559, -5.688], [-6.294, 4.447, -5.669], [-5.038, 3.567, -5.672], [-0.002, 7.102, -5.66], [-3.775, 0.912, -5.66], [-2.521, 0.016, -5.651], [-1.261, 0.875, -5.649], [-5.036, 0.018, -5.631], [-6.298, 0.879, -5.623], [-2.518, 2.678, -4.414], [-1.258, 5.334, -4.415], [0.001, 6.219, -4.402], [-6.291, 5.339, -4.402], [-5.031, 6.228, -4.399], [-5.033, 2.671, -4.406], [-2.515, 6.228, -4.406], [-3.774, 1.792, -4.4], [-1.26, 1.787, -4.404], [-3.771, 5.338, -4.405], [-0.006, 2.677, -4.4], [-6.299, 1.792, -4.392], [0.0, 0.0, -3.147], [-1.259, 4.451, -3.147], [0.0, 3.561, -3.147], [-1.259, 0.89, -3.147], [-5.036, 0.0, -3.147], [-6.294, 4.451, -3.147], [-5.036, 3.561, -3.147], [-6.294, 0.89, -3.147], [-2.518, 0.0, -3.147], [-3.777, 4.451, -3.147], [-2.518, 3.561, -3.147], [-3.777, 0.89, -3.147], [-6.294, 1.78, -1.888], [0.0, 6.231, -1.888], [-6.294, 5.341, -1.888], [0.0, 2.67, -1.888], [-3.777, 1.78, -1.888], [-5.036, 6.231, -1.888], [-3.777, 5.341, -1.888], [-5.036, 2.67, -1.888], [-1.259, 1.78, -1.888], [-2.518, 6.231, -1.888], [-1.259, 5.341, -1.888], [-2.518, 2.67, -1.888], [-5.036, 3.561, -0.629], [-6.294, 0.89, -0.629], [-5.036, 0.0, -0.629], [-6.294, 4.451, -0.629], [-2.518, 3.561, -0.629], [-3.777, 0.89, -0.629], [-2.518, 0.0, -0.629], [-3.777, 4.451, -0.629], [0.0, 3.561, -0.629], [-1.259, 0.89, -0.629], [0.0, 0.0, -0.629], [-1.259, 4.451, -0.629], [-3.777, 5.341, 0.629], [-5.036, 2.67, 0.629], [-3.777, 1.78, 0.629], [-5.036, 6.231, 0.629], [-1.259, 5.341, 0.629], [-2.518, 2.67, 0.629], [-1.259, 1.78, 0.629], [-2.518, 6.231, 0.629], [-6.294, 5.341, 0.629], [-7.553, 2.67, 0.629], [-6.294, 1.78, 0.629], [-7.553, 6.231, 0.629], [-2.518, 0.0, 1.888], [-3.777, 4.451, 1.888], [-2.518, 3.561, 1.888], [-3.777, 0.89, 1.888], [0.0, 0.0, 1.888], [-1.259, 4.451, 1.888], [0.0, 3.561, 1.888], [-1.259, 0.89, 1.888], [-5.036, 0.0, 1.888], [-6.294, 4.451, 1.888], [-5.036, 3.561, 1.888], [-6.294, 0.89, 1.888], [-1.259, 1.78, 3.147], [-2.518, 6.231, 3.147], [-1.259, 5.341, 3.147], [-2.518, 2.67, 3.147], [-6.294, 1.78, 3.147], [-7.553, 6.231, 3.147], [-6.294, 5.341, 3.147], [-7.553, 2.67, 3.147], [-3.777, 1.78, 3.147], [-5.036, 6.231, 3.147], [-3.777, 5.341, 3.147], [-5.036, 2.67, 3.147], [-1.258, 0.889, 4.402], [-2.521, 3.561, 4.403], [-7.553, -0.007, 4.406], [-7.555, 3.565, 4.406], [-2.517, -0.003, 4.404], [-3.776, 0.888, 4.405], [-6.292, 4.454, 4.402], [-6.296, 0.888, 4.412], [-5.036, -0.0, 4.408], [-1.265, 4.453, 4.406], [-5.034, 3.56, 4.406], [-3.778, 4.454, 4.406], [-2.519, 2.666, 5.658], [-0.005, 6.228, 5.667], [-1.248, 1.784, 5.65], [-6.294, 5.352, 5.651], [0.008, 2.674, 5.67], [-3.788, 1.782, 5.666], [-5.039, 2.677, 5.67], [-5.028, 6.228, 5.664], [-2.518, 6.239, 5.673], [-1.263, 5.342, 5.671], [-6.29, 1.78, 5.672], [-3.769, 5.346, 5.67], [-6.293, 4.455, 6.904], [-2.523, 3.559, 6.914], [-1.256, 0.898, 6.905], [0.003, 7.123, 6.921], [-5.034, 3.563, 6.929], [-1.264, 4.451, 6.935], [-5.036, 7.122, 6.927], [-6.297, 0.891, 6.935], [-3.78, 0.89, 6.929], [-7.554, 3.564, 6.937], [-2.52, 7.126, 6.941], [-3.778, 4.454, 6.939], [-6.283, 5.334, 8.162], [-1.261, 1.789, 8.163], [-2.515, 2.664, 8.167], [0.011, 6.215, 8.18], [-5.032, 2.672, 8.19], [-5.048, 6.227, 8.191], [-7.56, 2.656, 8.198], [-3.78, 1.801, 8.199], [-1.257, 5.361, 8.204], [-6.304, 1.791, 8.199], [-2.525, 6.225, 8.21], [-3.786, 5.364, 8.22], [-1.275, 0.861, 9.317], [-2.502, 3.594, 9.334], [-6.268, 4.436, 9.37], [-1.244, 4.443, 9.412], [-7.563, 7.097, 9.43], [-3.818, 0.894, 9.441], [-5.061, 0.022, 9.452], [-5.028, 3.589, 9.452], [-2.524, 0.062, 9.452], [-6.327, 0.851, 9.463], [-7.554, 3.578, 9.471], [-3.753, 4.442, 9.506], [-0.075, 2.985, 10.938], [-5.438, 2.148, 11.158], [-7.122, 5.194, 11.189], [-3.784, 6.514, 11.194], [-0.783, 0.918, 11.314], [-2.278, 3.784, 11.384], [-5.412, 5.816, 12.351], [-3.883, 2.983, 12.38], [-4.57, 0.804, 12.446], [-2.368, 0.21, 12.451], [-6.002, 3.749, 12.471], [-3.108, 5.181, 12.561], [-0.073, 6.619, 12.564], [-6.804, 1.526, 12.572], [-0.863, 4.539, 12.611], [-1.655, 2.297, 12.644], [-4.622, 4.432, 13.639], [-0.005, 3.048, 13.625], [-6.072, 0.135, 13.656], [-3.119, 1.605, 13.684], [-1.592, 5.92, 13.722], [-1.546, 2.333, 14.848], [-0.046, 6.604, 14.872], [-6.102, 3.735, 14.858], [-4.609, 0.874, 14.879], [-3.09, 5.167, 14.879], [-3.843, 3.043, 14.91], [-2.34, 0.219, 14.941], [-0.807, 4.454, 14.896], [-6.843, 1.601, 14.885], [-5.332, 5.845, 14.91], [-2.316, 3.739, 16.079], [-0.802, 0.911, 16.082], [-6.859, 5.162, 16.084], [-5.349, 2.317, 16.087], [-3.842, 6.584, 16.103], [-0.807, 4.452, 17.268], [-6.847, 1.609, 17.274], [-5.352, 5.878, 17.276], [-3.831, 3.035, 17.274], [-2.32, 0.188, 17.277], [-3.073, 5.163, 17.316], [-1.566, 2.323, 17.319], [-0.048, 6.595, 17.31], [-6.102, 3.744, 17.313], [-4.588, 0.899, 17.325], [-1.555, 5.878, 18.494], [-0.056, 3.029, 18.506], [-6.099, 0.183, 18.507], [-4.6, 4.457, 18.498], [-3.077, 1.61, 18.507], [-0.033, 6.556, 19.693], [-6.12, 3.782, 19.696], [-4.594, 0.914, 19.69], [-3.075, 5.168, 19.653], [-1.557, 2.307, 19.689], [-2.335, 0.164, 19.729], [-0.784, 4.469, 19.747], [-6.851, 1.61, 19.738], [-5.368, 5.868, 19.75], [-3.814, 3.057, 19.732]]}, "structure_relaxed_in_r2scan": {"lattice_angstrom": [[0.0, 7.121, 0.0], [-7.553, 0.0, 0.0], [2.561, 1.167, 33.376]], "species": ["Hf", "Hf", "Hf", "Hf", "Hf", "H", "H", "H", "H", "H", "H", "H", "H", "H", "H", "Hf", "Hf", "Hf", "H", "H", "Hf", "Hf", "C", "C", "C", "C", "C", "C", "C", "C", "C", "C", "C", "C", "C", "C", "C", "C", "C", "C", "C", "C", "C", "C", "C", "C", "C", "C", "C", "C", "C", "C", "C", "C", "C", "C", "C", "C", "C", "C", "C", "C", "C", "C", "C", "C", "C", "C", "C", "C", "C", "C", "C", "C", "C", "C", "C", "C", "C", "C", "C", "C", "C", "C", "C", "C", "C", "C", "C", "C", "C", "C", "C", "C", "C", "C", "C", "C", "C", "C", "C", "C", "C", "C", "C", "C", "C", "C", "C", "C", "C", "C", "C", "C", "C", "C", "C", "C", "C", "C", "C", "C", "C", "C", "C", "C", "C", "C", "C", "C", "C", "C", "C", "C", "C", "C", "C", "C", "C", "C", "C", "C", "C", "C", "C", "C", "C", "C", "C", "C", "C", "C", "C", "C", "C", "C", "C", "C", "C", "C", "C", "C", "C", "C", "C", "C", "C", "C", "C", "C", "C", "C", "C", "C", "C", "C", "C", "C", "C", "C", "C", "C", "C", "C", "C", "C", "C", "C", "C", "C", "C", "C", "C", "C", "C", "C", "C", "C", "C", "C", "C", "Hf", "Hf", "Hf", "Hf", "Hf", "H", "H", "H", "H", "H", "H", "H", "H", "H", "H", "Hf", "Hf", "Hf", "Hf", "Hf", "H", "H", "H", "H", "H", "H", "H", "H", "H", "H", "Hf", "Hf", "Hf", "Hf", "Hf", "H", "H", "H", "H", "H", "H", "H", "H", "H", "H", "Hf", "Hf", "Hf", "Hf", "Hf", "H", "H", "H", "H", "H", "H", "H", "H", "H", "H"], "cartesian_positions_angstrom": [[-3.395, 6.773, -12.29], [-0.385, 1.239, -12.292], [-4.904, 2.664, -12.232], [-6.435, 5.34, -12.228], [-1.898, 4.006, -12.217], [-4.153, 1.151, -11.176], [-7.178, 6.859, -11.177], [-1.891, 0.444, -11.161], [-5.67, 4.0, -11.057], [-4.844, 5.984, -11.038], [-6.497, 2.021, -11.037], [-1.159, 2.61, -10.98], [-2.622, 5.401, -10.977], [-0.366, 4.648, -10.986], [-3.422, 3.356, -10.99], [-5.665, 0.444, -10.149], [-2.735, 1.796, -9.894], [-1.042, 6.216, -9.894], [-5.011, 2.959, -9.107], [-6.323, 5.053, -9.109], [-3.723, 5.097, -9.13], [-0.056, 2.919, -9.132], [-2.292, 3.406, -8.312], [-1.488, 4.607, -8.311], [-2.535, 0.015, -8.192], [-5.235, 3.468, -8.161], [-1.243, 0.877, -8.192], [-6.097, 4.547, -8.161], [-3.811, 0.882, -8.176], [-7.521, 7.129, -8.176], [-6.32, 0.899, -8.127], [-5.012, -0.008, -8.127], [-2.494, 2.664, -6.956], [-1.283, 5.35, -6.957], [0.001, 6.209, -6.946], [-3.775, 1.8, -6.945], [-5.042, 2.668, -6.918], [-6.284, 5.343, -6.914], [-2.526, 6.257, -6.89], [-1.253, 1.754, -6.89], [-0.004, 2.621, -6.902], [-3.776, 5.392, -6.901], [-5.024, 6.252, -6.877], [-6.306, 1.764, -6.88], [-2.514, 3.564, -5.693], [-1.263, 4.446, -5.697], [-3.773, 4.45, -5.694], [-0.006, 3.558, -5.691], [-6.298, 4.448, -5.668], [-5.039, 3.567, -5.674], [-0.002, 7.103, -5.661], [-3.773, 0.906, -5.66], [-2.516, 0.015, -5.646], [-1.259, 0.874, -5.644], [-5.036, 0.015, -5.632], [-6.294, 0.877, -5.636], [-2.521, 2.672, -4.415], [-1.26, 5.334, -4.418], [-0.002, 6.222, -4.406], [-6.294, 5.339, -4.404], [-5.029, 6.227, -4.399], [-5.036, 2.678, -4.409], [-2.517, 6.227, -4.402], [-3.781, 1.788, -4.406], [-1.258, 1.786, -4.402], [-3.772, 5.334, -4.409], [-0.0, 2.674, -4.407], [-6.296, 1.783, -4.4], [0.0, 0.0, -3.147], [-1.259, 4.451, -3.147], [0.0, 3.561, -3.147], [-1.259, 0.89, -3.147], [-5.036, 0.0, -3.147], [-6.294, 4.451, -3.147], [-5.036, 3.561, -3.147], [-6.294, 0.89, -3.147], [-2.518, 0.0, -3.147], [-3.777, 4.451, -3.147], [-2.518, 3.561, -3.147], [-3.777, 0.89, -3.147], [-6.294, 1.78, -1.888], [0.0, 6.231, -1.888], [-6.294, 5.341, -1.888], [0.0, 2.67, -1.888], [-3.777, 1.78, -1.888], [-5.036, 6.231, -1.888], [-3.777, 5.341, -1.888], [-5.036, 2.67, -1.888], [-1.259, 1.78, -1.888], [-2.518, 6.231, -1.888], [-1.259, 5.341, -1.888], [-2.518, 2.67, -1.888], [-5.036, 3.561, -0.629], [-6.294, 0.89, -0.629], [-5.036, 0.0, -0.629], [-6.294, 4.451, -0.629], [-2.518, 3.561, -0.629], [-3.777, 0.89, -0.629], [-2.518, 0.0, -0.629], [-3.777, 4.451, -0.629], [0.0, 3.561, -0.629], [-1.259, 0.89, -0.629], [0.0, 0.0, -0.629], [-1.259, 4.451, -0.629], [-3.777, 5.341, 0.629], [-5.036, 2.67, 0.629], [-3.777, 1.78, 0.629], [-5.036, 6.231, 0.629], [-1.259, 5.341, 0.629], [-2.518, 2.67, 0.629], [-1.259, 1.78, 0.629], [-2.518, 6.231, 0.629], [-6.294, 5.341, 0.629], [-7.553, 2.67, 0.629], [-6.294, 1.78, 0.629], [-7.553, 6.231, 0.629], [-2.518, 0.0, 1.888], [-3.777, 4.451, 1.888], [-2.518, 3.561, 1.888], [-3.777, 0.89, 1.888], [0.0, 0.0, 1.888], [-1.259, 4.451, 1.888], [0.0, 3.561, 1.888], [-1.259, 0.89, 1.888], [-5.036, 0.0, 1.888], [-6.294, 4.451, 1.888], [-5.036, 3.561, 1.888], [-6.294, 0.89, 1.888], [-1.259, 1.78, 3.147], [-2.518, 6.231, 3.147], [-1.259, 5.341, 3.147], [-2.518, 2.67, 3.147], [-6.294, 1.78, 3.147], [-7.553, 6.231, 3.147], [-6.294, 5.341, 3.147], [-7.553, 2.67, 3.147], [-3.777, 1.78, 3.147], [-5.036, 6.231, 3.147], [-3.777, 5.341, 3.147], [-5.036, 2.67, 3.147], [-1.258, 0.888, 4.4], [-2.517, 3.557, 4.406], [-7.551, -0.0, 4.406], [-7.557, 3.56, 4.408], [-2.521, 0.003, 4.406], [-3.781, 0.891, 4.409], [-6.295, 4.445, 4.399], [-6.292, 0.892, 4.408], [-5.036, -0.002, 4.41], [-1.262, 4.452, 4.407], [-5.033, 3.561, 4.407], [-3.774, 4.45, 4.407], [-2.52, 2.669, 5.662], [0.001, 6.23, 5.664], [-1.261, 1.776, 5.656], [-6.296, 5.337, 5.657], [-0.002, 2.667, 5.665], [-3.778, 1.778, 5.673], [-5.034, 2.667, 5.666], [-5.04, 6.228, 5.67], [-2.518, 6.23, 5.666], [-1.258, 5.341, 5.67], [-6.295, 1.779, 5.672], [-3.779, 5.345, 5.669], [-6.285, 4.452, 6.914], [-2.521, 3.565, 6.91], [-1.257, 0.893, 6.91], [-0.002, 7.117, 6.926], [-5.036, 3.558, 6.929], [-1.257, 4.448, 6.924], [-5.034, 7.123, 6.936], [-6.298, 0.883, 6.929], [-3.774, 0.884, 6.937], [-7.544, 3.564, 6.93], [-2.516, 7.121, 6.934], [-3.781, 4.451, 6.93], [-6.287, 5.332, 8.188], [-1.259, 1.79, 8.169], [-2.518, 2.666, 8.166], [0.002, 6.207, 8.189], [-5.036, 2.67, 8.195], [-5.035, 6.208, 8.188], [-7.552, 2.657, 8.177], [-3.783, 1.812, 8.198], [-1.261, 5.356, 8.198], [-6.304, 1.786, 8.196], [-2.522, 6.224, 8.208], [-3.773, 5.349, 8.218], [-1.271, 0.852, 9.314], [-2.51, 3.592, 9.329], [-6.254, 4.422, 9.399], [-1.257, 4.435, 9.395], [-7.56, 7.098, 9.428], [-3.806, 0.872, 9.396], [-5.05, 0.048, 9.432], [-5.024, 3.565, 9.468], [-2.528, 0.061, 9.451], [-6.318, 0.853, 9.426], [-7.581, 3.564, 9.446], [-3.762, 4.44, 9.489], [-0.185, 2.894, 10.856], [-5.555, 2.088, 11.175], [-7.3, 5.124, 11.167], [-3.834, 6.384, 11.16], [-0.913, 0.852, 11.353], [-2.388, 3.641, 11.375], [-5.507, 5.725, 12.434], [-3.985, 2.918, 12.497], [-4.691, 0.725, 12.493], [-2.472, 0.094, 12.517], [-6.179, 3.649, 12.549], [-3.233, 5.044, 12.61], [-0.21, 6.509, 12.63], [-6.943, 1.452, 12.618], [-0.966, 4.4, 12.698], [-1.721, 2.226, 12.726], [-4.761, 4.333, 13.728], [-0.136, 2.959, 13.812], [-6.199, 0.04, 13.729], [-3.217, 1.506, 13.758], [-1.727, 5.784, 13.794], [-1.676, 2.246, 14.98], [-0.172, 6.514, 14.977], [-6.205, 3.664, 14.999], [-4.718, 0.803, 14.979], [-3.224, 5.086, 14.992], [-3.94, 2.956, 15.022], [-2.435, 0.128, 15.037], [-0.911, 4.386, 15.038], [-6.932, 1.506, 15.021], [-5.435, 5.777, 15.016], [-2.427, 3.678, 16.21], [-0.898, 0.828, 16.215], [-6.945, 5.106, 16.222], [-5.428, 2.261, 16.226], [-3.931, 6.534, 16.226], [-0.899, 4.408, 17.414], [-6.941, 1.566, 17.41], [-5.432, 5.844, 17.419], [-3.918, 3.0, 17.422], [-2.403, 0.14, 17.419], [-3.14, 5.127, 17.461], [-1.624, 2.282, 17.463], [-0.121, 6.548, 17.458], [-6.149, 3.707, 17.462], [-4.639, 0.861, 17.471], [-1.626, 5.844, 18.663], [-0.107, 3.02, 18.656], [-6.144, 0.165, 18.656], [-4.64, 4.462, 18.667], [-3.121, 1.593, 18.669], [-0.087, 6.545, 19.836], [-6.168, 3.776, 19.84], [-4.644, 0.903, 19.847], [-3.126, 5.158, 19.832], [-1.6, 2.296, 19.846], [-2.376, 0.15, 19.9], [-0.824, 4.441, 19.896], [-6.886, 1.6, 19.892], [-5.403, 5.882, 19.899], [-3.846, 3.048, 19.896]]}}, {"contact_face": "(001)", "contact_strains_percent": [2.8, -3.1], "area_angstrom2": 35.9, "formula": "C104H33Hf18", "electron_barrier_eV": 4.44, "hole_barrier_eV": 0.86, "interface_energy_J_per_m2": 3.42, "k_mesh": [6, 4, 1], "largest_force_eV_per_angstrom": 0.251, "relaxation_settled": true, "thickest_mixed_layer_angstrom": 0.0, "contact_atoms": 51, "contact_atoms_over_3.6_angstrom_from_the_semiconductors": 30, "structure_from_the_learned_potential": {"lattice_angstrom": [[-5.035, 0.0, 0.0], [-2.518, -7.121, 0.0], [1.874, -0.512, 29.859]], "species": ["H", "H", "H", "H", "H", "H", "Hf", "Hf", "Hf", "H", "H", "H", "H", "H", "H", "Hf", "Hf", "Hf", "C", "C", "C", "C", "C", "C", "C", "C", "C", "C", "C", "C", "C", "C", "C", "C", "C", "C", "C", "C", "C", "C", "C", "C", "C", "C", "C", "C", "C", "C", "C", "C", "C", "C", "C", "C", "C", "C", "C", "C", "C", "C", "C", "C", "C", "C", "C", "C", "C", "C", "C", "C", "C", "C", "C", "C", "C", "C", "C", "C", "C", "C", "C", "C", "C", "C", "C", "C", "C", "C", "C", "C", "C", "C", "C", "C", "C", "C", "C", "C", "C", "C", "C", "C", "C", "C", "C", "C", "C", "C", "C", "C", "C", "C", "C", "C", "C", "C", "C", "C", "C", "C", "C", "C", "H", "H", "H", "Hf", "Hf", "Hf", "H", "H", "H", "H", "H", "H", "Hf", "Hf", "Hf", "H", "H", "H", "H", "H", "H", "Hf", "Hf", "Hf", "H", "H", "H", "H", "H", "H", "Hf", "Hf", "Hf"], "cartesian_positions_angstrom": [[-6.95, -6.103, -12.032], [-4.357, -3.686, -12.033], [-4.401, -6.087, -12.02], [-1.872, -3.7, -12.02], [-1.876, -1.333, -12.017], [-4.396, -1.333, -12.001], [-5.654, -4.893, -10.972], [-3.083, -2.491, -10.897], [-0.675, -0.174, -10.896], [-6.97, -6.012, -9.924], [-4.343, -3.77, -9.925], [-4.4, -1.34, -9.844], [-1.757, -3.664, -9.745], [-4.525, -6.124, -9.745], [-1.886, -1.332, -9.65], [-3.14, -4.891, -8.809], [-3.419, -0.106, -8.611], [-5.39, -2.564, -8.609], [-6.3, -5.328, -7.006], [-5.022, -4.456, -7.006], [-3.783, -1.744, -6.906], [-5.021, -0.925, -6.9], [-2.507, -0.91, -6.858], [-1.265, -1.751, -6.859], [-3.788, -5.314, -6.852], [-2.497, -4.473, -6.85], [-5.034, -3.557, -5.68], [-3.768, -2.694, -5.69], [-2.522, -7.095, -5.687], [-6.294, -6.233, -5.685], [-2.503, -3.554, -5.661], [-3.785, -6.237, -5.666], [-5.04, -7.109, -5.646], [-1.251, -2.676, -5.65], [-5.038, -4.454, -4.418], [-3.776, -1.783, -4.411], [-6.299, -5.335, -4.418], [-5.034, -0.889, -4.413], [-2.519, -0.888, -4.401], [-2.524, -4.45, -4.398], [-3.783, -5.345, -4.401], [-1.256, -1.785, -4.401], [-5.036, -3.561, -3.147], [-6.294, -6.231, -3.147], [-2.518, -3.561, -3.147], [-3.777, -6.231, -3.147], [-2.518, 0.0, -3.147], [-3.777, -2.67, -3.147], [0.0, 0.0, -3.147], [-1.259, -2.67, -3.147], [-3.777, -1.78, -1.888], [-5.036, -4.451, -1.888], [-1.259, -1.78, -1.888], [-2.518, -4.451, -1.888], [-3.777, -5.341, -1.888], [-2.518, -0.89, -1.888], [-6.294, -5.341, -1.888], [-5.036, -0.89, -1.888], [-2.518, 0.0, -0.629], [-3.777, -2.67, -0.629], [0.0, 0.0, -0.629], [-1.259, -2.67, -0.629], [-2.518, -3.561, -0.629], [-3.777, -6.231, -0.629], [-5.036, -3.561, -0.629], [-6.294, -6.231, -0.629], [-3.777, -5.341, 0.629], [-2.518, -0.89, 0.629], [-6.294, -5.341, 0.629], [-5.036, -0.89, 0.629], [-1.259, -1.78, 0.629], [-2.518, -4.451, 0.629], [-3.777, -1.78, 0.629], [-5.036, -4.451, 0.629], [-2.518, -3.561, 1.888], [-3.777, -6.231, 1.888], [-5.036, -3.561, 1.888], [-6.294, -6.231, 1.888], [0.0, 0.0, 1.888], [-1.259, -2.67, 1.888], [-2.518, 0.0, 1.888], [-3.777, -2.67, 1.888], [-1.259, -1.78, 3.147], [-2.518, -4.451, 3.147], [-3.777, -1.78, 3.147], [-5.036, -4.451, 3.147], [-6.294, -5.341, 3.147], [-5.036, -0.89, 3.147], [-3.777, -5.341, 3.147], [-2.518, -0.89, 3.147], [-6.288, -6.228, 4.4], [-5.032, -7.126, 4.402], [-3.775, -6.227, 4.401], [-2.513, -7.12, 4.4], [-2.516, -3.562, 4.41], [-3.776, -2.674, 4.408], [-1.257, -2.671, 4.404], [-5.035, -3.563, 4.411], [-2.514, -0.9, 5.658], [-6.296, -5.333, 5.655], [-3.779, -5.336, 5.655], [-5.033, -0.901, 5.649], [-3.774, -1.792, 5.673], [-1.255, -1.793, 5.662], [-2.522, -4.445, 5.676], [-5.034, -4.447, 5.675], [-5.03, -7.11, 6.886], [-6.296, -6.244, 6.879], [-2.522, -7.12, 6.881], [-3.772, -6.24, 6.893], [-1.256, -2.675, 6.938], [-5.034, -3.552, 6.96], [-2.516, -3.552, 6.965], [-3.776, -2.675, 6.982], [-3.776, -5.348, 8.112], [-2.502, -0.908, 8.117], [-5.052, -0.911, 8.117], [-6.294, -5.347, 8.118], [-1.259, -1.787, 8.183], [-3.778, -1.722, 8.185], [-5.038, -4.493, 8.217], [-2.514, -4.493, 8.219], [-2.379, -0.141, 8.95], [-0.139, -0.149, 8.954], [-6.296, -6.032, 8.987], [-1.254, -3.279, 9.963], [-3.776, -5.167, 10.208], [-3.772, -0.937, 10.255], [-2.518, -6.628, 11.118], [-5.034, -6.627, 11.121], [-5.158, -1.959, 11.192], [-2.392, -1.964, 11.196], [-2.476, -4.197, 11.281], [-5.075, -4.199, 11.286], [-1.26, -0.675, 12.288], [-6.295, -5.444, 12.338], [-3.777, -3.029, 12.388], [-2.482, -4.234, 13.444], [-5.064, -1.85, 13.44], [-5.023, -6.612, 13.425], [-5.069, -4.233, 13.447], [-2.489, -1.849, 13.442], [-2.532, -6.609, 13.426], [-1.259, -3.034, 14.546], [-3.782, -0.66, 14.532], [-3.779, -5.413, 14.528], [-2.519, -1.842, 15.635], [-2.522, -6.6, 15.632], [-5.032, -4.221, 15.639], [-5.038, -1.841, 15.643], [-5.04, -6.599, 15.627], [-2.519, -4.22, 15.634], [-1.275, -0.658, 16.735], [-6.298, -5.408, 16.731], [-3.768, -3.029, 16.733]]}, "structure_relaxed_in_r2scan": {"lattice_angstrom": [[-5.035, 0.0, 0.0], [-2.518, -7.121, 0.0], [1.883, -0.561, 29.89]], "species": ["H", "H", "H", "H", "H", "H", "Hf", "Hf", "Hf", "H", "H", "H", "H", "H", "H", "Hf", "Hf", "Hf", "C", "C", "C", "C", "C", "C", "C", "C", "C", "C", "C", "C", "C", "C", "C", "C", "C", "C", "C", "C", "C", "C", "C", "C", "C", "C", "C", "C", "C", "C", "C", "C", "C", "C", "C", "C", "C", "C", "C", "C", "C", "C", "C", "C", "C", "C", "C", "C", "C", "C", "C", "C", "C", "C", "C", "C", "C", "C", "C", "C", "C", "C", "C", "C", "C", "C", "C", "C", "C", "C", "C", "C", "C", "C", "C", "C", "C", "C", "C", "C", "C", "C", "C", "C", "C", "C", "C", "C", "C", "C", "C", "C", "C", "C", "C", "C", "C", "C", "C", "C", "C", "C", "C", "C", "H", "H", "H", "Hf", "Hf", "Hf", "H", "H", "H", "H", "H", "H", "Hf", "Hf", "Hf", "H", "H", "H", "H", "H", "H", "Hf", "Hf", "Hf", "H", "H", "H", "H", "H", "H", "Hf", "Hf", "Hf"], "cartesian_positions_angstrom": [[-6.955, -6.112, -12.082], [-4.371, -3.674, -12.089], [-4.407, -6.102, -12.078], [-1.884, -3.682, -12.084], [-1.881, -1.328, -12.061], [-4.411, -1.328, -12.052], [-5.664, -4.888, -11.064], [-3.107, -2.492, -10.952], [-0.668, -0.166, -10.944], [-6.95, -6.001, -9.937], [-4.376, -3.775, -9.942], [-4.404, -1.33, -9.832], [-1.743, -3.672, -9.8], [-4.547, -6.104, -9.796], [-1.885, -1.332, -9.713], [-3.146, -4.887, -8.805], [-3.401, -0.09, -8.615], [-5.405, -2.568, -8.616], [-6.298, -5.335, -6.994], [-5.027, -4.448, -6.989], [-3.786, -1.722, -6.864], [-5.021, -0.94, -6.86], [-2.508, -0.921, -6.837], [-1.266, -1.738, -6.839], [-3.801, -5.322, -6.861], [-2.488, -4.461, -6.861], [-5.034, -3.56, -5.686], [-3.771, -2.706, -5.687], [-2.522, -7.075, -5.684], [-6.295, -6.221, -5.693], [-2.506, -3.555, -5.672], [-3.788, -6.227, -5.672], [-5.045, -7.103, -5.648], [-1.249, -2.678, -5.651], [-5.036, -4.456, -4.416], [-3.784, -1.779, -4.413], [-6.297, -5.337, -4.416], [-5.043, -0.887, -4.416], [-2.526, -0.888, -4.398], [-2.515, -4.451, -4.403], [-3.777, -5.336, -4.399], [-1.264, -1.779, -4.397], [-5.036, -3.561, -3.147], [-6.294, -6.231, -3.147], [-2.518, -3.561, -3.147], [-3.777, -6.231, -3.147], [-2.518, 0.0, -3.147], [-3.777, -2.67, -3.147], [0.0, 0.0, -3.147], [-1.259, -2.67, -3.147], [-3.777, -1.78, -1.888], [-5.036, -4.451, -1.888], [-1.259, -1.78, -1.888], [-2.518, -4.451, -1.888], [-3.777, -5.341, -1.888], [-2.518, -0.89, -1.888], [-6.294, -5.341, -1.888], [-5.036, -0.89, -1.888], [-2.518, 0.0, -0.629], [-3.777, -2.67, -0.629], [0.0, 0.0, -0.629], [-1.259, -2.67, -0.629], [-2.518, -3.561, -0.629], [-3.777, -6.231, -0.629], [-5.036, -3.561, -0.629], [-6.294, -6.231, -0.629], [-3.777, -5.341, 0.629], [-2.518, -0.89, 0.629], [-6.294, -5.341, 0.629], [-5.036, -0.89, 0.629], [-1.259, -1.78, 0.629], [-2.518, -4.451, 0.629], [-3.777, -1.78, 0.629], [-5.036, -4.451, 0.629], [-2.518, -3.561, 1.888], [-3.777, -6.231, 1.888], [-5.036, -3.561, 1.888], [-6.294, -6.231, 1.888], [0.0, 0.0, 1.888], [-1.259, -2.67, 1.888], [-2.518, 0.0, 1.888], [-3.777, -2.67, 1.888], [-1.259, -1.78, 3.147], [-2.518, -4.451, 3.147], [-3.777, -1.78, 3.147], [-5.036, -4.451, 3.147], [-6.294, -5.341, 3.147], [-5.036, -0.89, 3.147], [-3.777, -5.341, 3.147], [-2.518, -0.89, 3.147], [-6.296, -6.227, 4.403], [-5.037, -7.121, 4.402], [-3.778, -6.227, 4.405], [-2.519, -7.119, 4.399], [-2.522, -3.557, 4.411], [-3.779, -2.67, 4.414], [-1.261, -2.671, 4.406], [-5.036, -3.559, 4.413], [-2.519, -0.898, 5.657], [-6.292, -5.329, 5.655], [-3.775, -5.326, 5.661], [-5.04, -0.889, 5.659], [-3.783, -1.781, 5.678], [-1.259, -1.786, 5.658], [-2.517, -4.441, 5.679], [-5.033, -4.439, 5.685], [-5.03, -7.111, 6.893], [-6.289, -6.232, 6.885], [-2.52, -7.102, 6.896], [-3.779, -6.229, 6.909], [-1.262, -2.664, 6.935], [-5.035, -3.541, 6.973], [-2.518, -3.548, 6.97], [-3.774, -2.669, 6.987], [-3.777, -5.332, 8.117], [-2.496, -0.902, 8.114], [-5.057, -0.897, 8.116], [-6.293, -5.351, 8.113], [-1.257, -1.779, 8.173], [-3.779, -1.717, 8.199], [-5.042, -4.483, 8.219], [-2.51, -4.486, 8.222], [-2.345, -0.175, 8.971], [-0.171, -0.169, 8.972], [-6.293, -6.0, 8.99], [-1.264, -3.259, 9.936], [-3.784, -5.15, 10.21], [-3.777, -0.968, 10.289], [-2.538, -6.667, 11.127], [-5.015, -6.669, 11.128], [-5.152, -1.997, 11.239], [-2.404, -1.998, 11.242], [-2.447, -4.21, 11.294], [-5.113, -4.207, 11.3], [-1.258, -0.718, 12.348], [-6.296, -5.475, 12.373], [-3.777, -3.074, 12.451], [-2.474, -4.281, 13.474], [-5.078, -1.902, 13.472], [-5.02, -6.65, 13.442], [-5.081, -4.28, 13.469], [-2.475, -1.902, 13.471], [-2.535, -6.652, 13.439], [-1.256, -3.084, 14.603], [-3.776, -0.712, 14.532], [-3.776, -5.456, 14.55], [-2.517, -1.879, 15.637], [-2.515, -6.653, 15.629], [-5.036, -4.28, 15.645], [-5.04, -1.874, 15.641], [-5.048, -6.65, 15.625], [-2.516, -4.278, 15.64], [-1.272, -0.706, 16.71], [-6.299, -5.465, 16.718], [-3.772, -3.066, 16.683]]}}, {"contact_face": "(110)", "contact_strains_percent": [2.8, -0.8], "area_angstrom2": 53.8, "formula": "C144H50Hf30", "electron_barrier_eV": 4.39, "hole_barrier_eV": 0.91, "interface_energy_J_per_m2": 3.46, "k_mesh": [6, 4, 1], "largest_force_eV_per_angstrom": 0.326, "relaxation_settled": true, "thickest_mixed_layer_angstrom": 0.0, "contact_atoms": 80, "contact_atoms_over_3.6_angstrom_from_the_semiconductors": 50, "structure_from_the_learned_potential": {"lattice_angstrom": [[-5.035, 0.0, 0.0], [-2.518, -10.682, 0.0], [-2.483, 0.355, 29.464]], "species": ["Hf", "Hf", "Hf", "Hf", "Hf", "H", "H", "H", "H", "H", "H", "H", "H", "H", "H", "Hf", "Hf", "Hf", "Hf", "Hf", "C", "C", "C", "C", "C", "C", "C", "C", "C", "C", "C", "C", "C", "C", "C", "C", "C", "C", "C", "C", "C", "C", "C", "C", "C", "C", "C", "C", "C", "C", "C", "C", "C", "C", "C", "C", "C", "C", "C", "C", "C", "C", "C", "C", "C", "C", "C", "C", "C", "C", "C", "C", "C", "C", "C", "C", "C", "C", "C", "C", "C", "C", "C", "C", "C", "C", "C", "C", "C", "C", "C", "C", "C", "C", "C", "C", "C", "C", "C", "C", "C", "C", "C", "C", "C", "C", "C", "C", "C", "C", "C", "C", "C", "C", "C", "C", "C", "C", "C", "C", "C", "C", "C", "C", "C", "C", "C", "C", "C", "C", "C", "C", "C", "C", "C", "C", "C", "C", "C", "C", "C", "C", "C", "C", "C", "C", "C", "C", "C", "C", "C", "C", "C", "C", "C", "C", "C", "C", "C", "C", "C", "C", "C", "C", "Hf", "Hf", "Hf", "Hf", "Hf", "H", "H", "H", "H", "H", "H", "H", "H", "H", "H", "Hf", "Hf", "Hf", "Hf", "Hf", "H", "H", "H", "H", "H", "H", "H", "H", "H", "H", "Hf", "Hf", "Hf", "Hf", "Hf", "H", "H", "H", "H", "H", "H", "H", "H", "H", "H", "Hf", "Hf", "Hf", "Hf", "Hf", "H", "H", "H", "H", "H", "H", "H", "H", "H", "H"], "cartesian_positions_angstrom": [[-3.182, -3.114, -11.233], [-5.712, -5.25, -11.176], [-0.635, -0.994, -11.169], [-5.622, -9.52, -11.07], [-3.225, -7.417, -11.068], [-4.317, -0.034, -10.0], [-1.894, -2.094, -10.059], [-4.462, -4.145, -10.056], [-1.877, -4.118, -10.004], [-2.021, -6.214, -9.994], [-6.944, -8.472, -9.913], [-4.54, -6.314, -9.859], [-4.501, -2.132, -9.972], [-4.314, -10.615, -9.846], [-4.428, -8.466, -9.727], [-3.219, -5.089, -8.838], [-3.13, -1.146, -8.829], [-5.931, -7.29, -8.646], [-0.678, -3.153, -8.684], [-2.916, -9.644, -8.637], [-5.03, -0.864, -6.987], [-1.282, -1.725, -6.991], [-1.269, -5.368, -6.988], [-5.013, -4.511, -6.987], [-2.492, -4.483, -6.895], [-2.503, -8.041, -6.892], [-6.299, -8.86, -6.889], [-3.795, -1.742, -6.88], [-2.51, -0.874, -6.846], [-5.02, -8.024, -6.859], [-3.779, -8.875, -6.848], [-3.777, -5.35, -6.845], [-3.781, -2.689, -5.687], [-5.04, -3.559, -5.691], [-1.258, -2.673, -5.692], [-2.507, -3.552, -5.696], [-6.291, -6.24, -5.675], [-7.553, -10.665, -5.67], [-2.517, -7.104, -5.667], [-6.29, -9.806, -5.674], [-5.032, -10.666, -5.651], [-3.776, -6.242, -5.654], [-5.041, -7.113, -5.644], [-3.774, -9.791, -5.635], [-5.034, -4.451, -4.421], [-1.259, -5.337, -4.418], [-5.031, -0.892, -4.417], [-1.258, -1.779, -4.421], [-2.513, -4.444, -4.416], [-3.779, -1.785, -4.41], [-2.518, -8.007, -4.403], [-3.777, -8.899, -4.394], [-6.3, -8.898, -4.411], [-2.522, -0.888, -4.4], [-5.04, -8.006, -4.402], [-3.773, -5.343, -4.401], [0.0, 0.0, -3.147], [-1.259, -2.67, -3.147], [-2.518, -7.121, -3.147], [-3.777, -9.792, -3.147], [-2.518, 0.0, -3.147], [-3.777, -2.67, -3.147], [-5.036, -7.121, -3.147], [-6.294, -9.792, -3.147], [-5.036, -3.561, -3.147], [-6.294, -6.231, -3.147], [-2.518, -3.561, -3.147], [-3.777, -6.231, -3.147], [-6.294, -8.902, -1.888], [-5.036, -0.89, -1.888], [-1.259, -5.341, -1.888], [-2.518, -8.011, -1.888], [-3.777, -8.902, -1.888], [-2.518, -0.89, -1.888], [-3.777, -5.341, -1.888], [-5.036, -8.011, -1.888], [-3.777, -1.78, -1.888], [-5.036, -4.451, -1.888], [-1.259, -1.78, -1.888], [-2.518, -4.451, -1.888], [-5.036, -7.121, -0.629], [-6.294, -9.792, -0.629], [-5.036, -3.561, -0.629], [-6.294, -6.231, -0.629], [-2.518, -7.121, -0.629], [-3.777, -9.792, -0.629], [-2.518, -3.561, -0.629], [-3.777, -6.231, -0.629], [-2.518, 0.0, -0.629], [-3.777, -2.67, -0.629], [0.0, 0.0, -0.629], [-1.259, -2.67, -0.629], [-3.777, -5.341, 0.629], [-5.036, -8.011, 0.629], [-3.777, -1.78, 0.629], [-5.036, -4.451, 0.629], [-6.294, -5.341, 0.629], [-2.518, -8.011, 0.629], [-1.259, -1.78, 0.629], [-2.518, -4.451, 0.629], [-3.777, -8.902, 0.629], [-2.518, -0.89, 0.629], [-6.294, -8.902, 0.629], [-5.036, -0.89, 0.629], [-2.518, -3.561, 1.888], [-3.777, -6.231, 1.888], [-2.518, 0.0, 1.888], [-3.777, -2.67, 1.888], [-5.036, -3.561, 1.888], [-6.294, -6.231, 1.888], [0.0, 0.0, 1.888], [-1.259, -2.67, 1.888], [-2.518, -7.121, 1.888], [-3.777, -9.792, 1.888], [-5.036, -7.121, 1.888], [-6.294, -9.792, 1.888], [-1.259, -1.78, 3.147], [-2.518, -4.451, 3.147], [-3.777, -8.902, 3.147], [-2.518, -0.89, 3.147], [-3.777, -1.78, 3.147], [-5.036, -4.451, 3.147], [-6.294, -8.902, 3.147], [-5.036, -0.89, 3.147], [-1.259, -5.341, 3.147], [-2.518, -8.011, 3.147], [-3.777, -5.341, 3.147], [-5.036, -8.011, 3.147], [-5.041, -10.678, 4.389], [-3.774, -9.791, 4.386], [-1.259, -2.669, 4.398], [-2.515, -10.68, 4.407], [-5.037, -7.124, 4.395], [-6.3, -9.79, 4.4], [-6.299, -6.231, 4.41], [-3.784, -2.672, 4.422], [-5.039, -3.566, 4.405], [-2.523, -3.559, 4.427], [-2.524, -7.121, 4.417], [-3.782, -6.24, 4.423], [-3.773, -8.902, 5.637], [-2.523, -0.887, 5.638], [-1.26, -1.764, 5.643], [-5.036, -8.024, 5.642], [-3.782, -1.759, 5.672], [-5.041, -0.901, 5.671], [-2.522, -8.026, 5.674], [-6.293, -8.886, 5.663], [-5.032, -4.469, 5.68], [-1.274, -5.335, 5.688], [-3.777, -5.336, 5.684], [-2.521, -4.461, 5.693], [-5.03, -7.137, 6.84], [-1.262, -2.651, 6.841], [-5.028, -10.666, 6.855], [-3.798, -9.812, 6.856], [-5.014, -3.523, 6.872], [-7.549, -10.643, 6.888], [-6.31, -6.266, 6.884], [-6.304, -9.834, 6.883], [-3.803, -6.288, 6.98], [-3.785, -2.64, 6.983], [-2.508, -7.138, 6.98], [-2.495, -3.499, 6.982], [-2.883, -9.05, 8.632], [-3.397, -0.745, 8.636], [-3.118, -4.915, 8.687], [-5.697, -2.96, 8.832], [-5.594, -6.84, 8.836], [-4.4, -10.244, 9.713], [-1.988, -1.719, 9.839], [-4.286, -8.084, 9.846], [-6.913, -10.237, 9.898], [-4.329, -3.916, 9.988], [-1.923, -5.897, 10.003], [-6.793, -7.982, 9.99], [-4.355, -5.922, 10.07], [-4.51, -1.819, 9.99], [-1.906, -3.878, 10.071], [-0.681, -0.611, 11.055], [-5.592, -9.187, 11.057], [-3.158, -2.771, 11.168], [-3.112, -7.036, 11.172], [-5.651, -4.905, 11.242], [-4.388, -10.238, 12.303], [-4.443, -1.668, 12.32], [-1.898, -3.827, 12.389], [-4.382, -5.993, 12.392], [-6.86, -8.136, 12.325], [-6.913, -10.239, 12.257], [-1.884, -1.682, 12.321], [-4.391, -3.826, 12.397], [-1.873, -5.987, 12.403], [-4.385, -8.12, 12.33], [-3.115, -9.184, 13.51], [-3.149, -0.602, 13.498], [-5.667, -2.737, 13.539], [-3.141, -4.915, 13.572], [-5.645, -7.075, 13.557], [-4.37, -8.129, 14.737], [-6.891, -10.227, 14.722], [-1.891, -1.668, 14.712], [-4.418, -3.834, 14.731], [-1.886, -6.002, 14.748], [-6.913, -8.124, 14.747], [-4.397, -10.232, 14.711], [-4.395, -1.674, 14.708], [-1.874, -3.833, 14.734], [-4.394, -5.995, 14.756], [-3.145, -7.067, 15.956], [-5.632, -9.172, 15.946], [-0.613, -0.596, 15.902], [-3.146, -2.751, 15.89], [-5.667, -4.928, 15.921], [-4.438, -6.003, 17.136], [-6.901, -8.117, 17.152], [-4.346, -10.22, 17.137], [-4.392, -1.68, 17.075], [-1.9, -3.841, 17.073], [-1.884, -5.987, 17.141], [-4.391, -8.117, 17.196], [-6.902, -10.236, 17.131], [-1.88, -1.681, 17.066], [-4.399, -3.838, 17.073]]}, "structure_relaxed_in_r2scan": {"lattice_angstrom": [[-5.035, 0.0, 0.0], [-2.518, -10.682, 0.0], [-2.49, 0.36, 29.563]], "species": ["Hf", "Hf", "Hf", "Hf", "Hf", "H", "H", "H", "H", "H", "H", "H", "H", "H", "H", "Hf", "Hf", "Hf", "Hf", "Hf", "C", "C", "C", "C", "C", "C", "C", "C", "C", "C", "C", "C", "C", "C", "C", "C", "C", "C", "C", "C", "C", "C", "C", "C", "C", "C", "C", "C", "C", "C", "C", "C", "C", "C", "C", "C", "C", "C", "C", "C", "C", "C", "C", "C", "C", "C", "C", "C", "C", "C", "C", "C", "C", "C", "C", "C", "C", "C", "C", "C", "C", "C", "C", "C", "C", "C", "C", "C", "C", "C", "C", "C", "C", "C", "C", "C", "C", "C", "C", "C", "C", "C", "C", "C", "C", "C", "C", "C", "C", "C", "C", "C", "C", "C", "C", "C", "C", "C", "C", "C", "C", "C", "C", "C", "C", "C", "C", "C", "C", "C", "C", "C", "C", "C", "C", "C", "C", "C", "C", "C", "C", "C", "C", "C", "C", "C", "C", "C", "C", "C", "C", "C", "C", "C", "C", "C", "C", "C", "C", "C", "C", "C", "C", "C", "Hf", "Hf", "Hf", "Hf", "Hf", "H", "H", "H", "H", "H", "H", "H", "H", "H", "H", "Hf", "Hf", "Hf", "Hf", "Hf", "H", "H", "H", "H", "H", "H", "H", "H", "H", "H", "Hf", "Hf", "Hf", "Hf", "Hf", "H", "H", "H", "H", "H", "H", "H", "H", "H", "H", "Hf", "Hf", "Hf", "Hf", "Hf", "H", "H", "H", "H", "H", "H", "H", "H", "H", "H"], "cartesian_positions_angstrom": [[-3.161, -3.119, -11.223], [-5.681, -5.25, -11.202], [-0.637, -0.994, -11.192], [-5.638, -9.509, -11.128], [-3.202, -7.42, -11.132], [-4.348, 0.0, -10.025], [-1.895, -2.058, -10.054], [-4.428, -4.186, -10.054], [-1.812, -4.102, -10.032], [-1.969, -6.248, -10.027], [-6.937, -8.462, -9.928], [-4.511, -6.321, -9.924], [-4.511, -2.144, -10.022], [-4.32, -10.603, -9.916], [-4.417, -8.462, -9.819], [-3.135, -5.144, -8.824], [-3.179, -1.093, -8.82], [-5.885, -7.307, -8.662], [-0.647, -3.134, -8.636], [-2.947, -9.62, -8.661], [-5.036, -0.854, -6.959], [-1.268, -1.724, -6.968], [-1.253, -5.374, -6.953], [-5.015, -4.509, -6.964], [-2.459, -4.476, -6.894], [-2.512, -8.07, -6.842], [-6.307, -8.843, -6.839], [-3.83, -1.75, -6.891], [-2.494, -0.874, -6.864], [-5.024, -8.046, -6.831], [-3.789, -8.875, -6.83], [-3.789, -5.358, -6.86], [-3.78, -2.678, -5.699], [-5.037, -3.56, -5.698], [-1.254, -2.665, -5.696], [-2.508, -3.55, -5.697], [-6.295, -6.246, -5.669], [-7.554, -10.665, -5.675], [-2.518, -7.092, -5.668], [-6.293, -9.825, -5.672], [-5.042, -10.684, -5.658], [-3.772, -6.234, -5.657], [-5.041, -7.111, -5.636], [-3.777, -9.808, -5.638], [-5.032, -4.451, -4.416], [-1.258, -5.335, -4.413], [-5.033, -0.892, -4.418], [-1.258, -1.776, -4.414], [-2.512, -4.445, -4.41], [-3.783, -1.787, -4.409], [-2.518, -8.018, -4.403], [-3.776, -8.902, -4.392], [-6.295, -8.897, -4.407], [-2.523, -0.897, -4.401], [-5.034, -8.016, -4.388], [-3.772, -5.336, -4.402], [0.0, 0.0, -3.147], [-1.259, -2.67, -3.147], [-2.518, -7.121, -3.147], [-3.777, -9.792, -3.147], [-2.518, 0.0, -3.147], [-3.777, -2.67, -3.147], [-5.036, -7.121, -3.147], [-6.294, -9.792, -3.147], [-5.036, -3.561, -3.147], [-6.294, -6.231, -3.147], [-2.518, -3.561, -3.147], [-3.777, -6.231, -3.147], [-6.294, -8.902, -1.888], [-5.036, -0.89, -1.888], [-1.259, -5.341, -1.888], [-2.518, -8.011, -1.888], [-3.777, -8.902, -1.888], [-2.518, -0.89, -1.888], [-3.777, -5.341, -1.888], [-5.036, -8.011, -1.888], [-3.777, -1.78, -1.888], [-5.036, -4.451, -1.888], [-1.259, -1.78, -1.888], [-2.518, -4.451, -1.888], [-5.036, -7.121, -0.629], [-6.294, -9.792, -0.629], [-5.036, -3.561, -0.629], [-6.294, -6.231, -0.629], [-2.518, -7.121, -0.629], [-3.777, -9.792, -0.629], [-2.518, -3.561, -0.629], [-3.777, -6.231, -0.629], [-2.518, 0.0, -0.629], [-3.777, -2.67, -0.629], [0.0, 0.0, -0.629], [-1.259, -2.67, -0.629], [-3.777, -5.341, 0.629], [-5.036, -8.011, 0.629], [-3.777, -1.78, 0.629], [-5.036, -4.451, 0.629], [-6.294, -5.341, 0.629], [-2.518, -8.011, 0.629], [-1.259, -1.78, 0.629], [-2.518, -4.451, 0.629], [-3.777, -8.902, 0.629], [-2.518, -0.89, 0.629], [-6.294, -8.902, 0.629], [-5.036, -0.89, 0.629], [-2.518, -3.561, 1.888], [-3.777, -6.231, 1.888], [-2.518, 0.0, 1.888], [-3.777, -2.67, 1.888], [-5.036, -3.561, 1.888], [-6.294, -6.231, 1.888], [0.0, 0.0, 1.888], [-1.259, -2.67, 1.888], [-2.518, -7.121, 1.888], [-3.777, -9.792, 1.888], [-5.036, -7.121, 1.888], [-6.294, -9.792, 1.888], [-1.259, -1.78, 3.147], [-2.518, -4.451, 3.147], [-3.777, -8.902, 3.147], [-2.518, -0.89, 3.147], [-3.777, -1.78, 3.147], [-5.036, -4.451, 3.147], [-6.294, -8.902, 3.147], [-5.036, -0.89, 3.147], [-1.259, -5.341, 3.147], [-2.518, -8.011, 3.147], [-3.777, -5.341, 3.147], [-5.036, -8.011, 3.147], [-5.037, -10.68, 4.394], [-3.775, -9.791, 4.393], [-1.256, -2.68, 4.401], [-2.515, -10.676, 4.409], [-5.037, -7.117, 4.404], [-6.294, -9.791, 4.408], [-6.299, -6.229, 4.41], [-3.779, -2.676, 4.414], [-5.031, -3.569, 4.412], [-2.52, -3.56, 4.417], [-2.518, -7.118, 4.416], [-3.776, -6.232, 4.413], [-3.772, -8.889, 5.642], [-2.517, -0.906, 5.64], [-1.254, -1.782, 5.659], [-5.037, -8.013, 5.659], [-3.776, -1.768, 5.675], [-5.038, -0.923, 5.672], [-2.516, -8.027, 5.671], [-6.289, -8.869, 5.674], [-5.034, -4.461, 5.7], [-1.269, -5.334, 5.701], [-3.778, -5.343, 5.698], [-2.52, -4.448, 5.7], [-5.024, -7.137, 6.86], [-1.28, -2.658, 6.861], [-5.033, -10.646, 6.828], [-3.788, -9.831, 6.83], [-4.989, -3.54, 6.895], [-7.544, -10.633, 6.852], [-6.357, -6.261, 6.892], [-6.313, -9.846, 6.85], [-3.796, -6.292, 6.97], [-3.782, -2.638, 6.965], [-2.526, -7.163, 6.963], [-2.509, -3.504, 6.974], [-2.923, -9.078, 8.651], [-3.374, -0.724, 8.648], [-3.147, -4.903, 8.64], [-5.665, -2.909, 8.827], [-5.669, -6.89, 8.825], [-4.404, -10.243, 9.806], [-1.989, -1.699, 9.908], [-4.303, -8.097, 9.906], [-6.92, -10.239, 9.914], [-4.304, -3.914, 10.028], [-1.984, -5.882, 10.029], [-6.843, -8.012, 10.016], [-4.384, -5.959, 10.068], [-4.483, -1.792, 10.019], [-1.912, -3.839, 10.07], [-0.659, -0.603, 11.117], [-5.619, -9.196, 11.114], [-3.146, -2.765, 11.2], [-3.143, -7.032, 11.194], [-5.666, -4.898, 11.225], [-4.392, -10.233, 12.35], [-4.432, -1.665, 12.374], [-1.892, -3.825, 12.418], [-4.397, -5.976, 12.413], [-6.882, -8.126, 12.364], [-6.917, -10.236, 12.336], [-1.883, -1.672, 12.375], [-4.392, -3.832, 12.422], [-1.892, -5.974, 12.419], [-4.399, -8.124, 12.371], [-3.125, -9.176, 13.572], [-3.142, -0.598, 13.572], [-5.655, -2.737, 13.589], [-3.143, -4.911, 13.613], [-5.661, -7.066, 13.586], [-4.385, -8.116, 14.776], [-6.902, -10.223, 14.776], [-1.879, -1.665, 14.769], [-4.412, -3.827, 14.78], [-1.88, -5.992, 14.786], [-6.916, -8.117, 14.789], [-4.394, -10.227, 14.768], [-4.396, -1.67, 14.768], [-1.872, -3.828, 14.778], [-4.402, -5.99, 14.786], [-3.148, -7.056, 15.98], [-5.639, -9.169, 15.982], [-0.614, -0.594, 15.969], [-3.134, -2.747, 15.945], [-5.657, -4.92, 15.968], [-4.425, -5.989, 17.181], [-6.907, -8.108, 17.197], [-4.359, -10.217, 17.19], [-4.388, -1.682, 17.145], [-1.884, -3.83, 17.141], [-1.88, -5.987, 17.183], [-4.393, -8.107, 17.216], [-6.905, -10.223, 17.188], [-1.88, -1.687, 17.142], [-4.386, -3.827, 17.139]]}}], "notes_on_the_results": {"notes": ["the search could add or remove atoms at the chemical potentials given, as if from a reservoir, and the interface energy includes what that gained; had the two crystals been their only source, with pure elements left over, the same cells would give 3.84 J/m², or less if those elements reacted in turn", "the learned potential has this contact's own cell up to 5% from r²SCAN's, so its choice of cells, and the strain energy that the interface energy rests on, are less sure"]}, "run_times": ["structure search with the learned potential PET-MAD, 3 runs (155 to 261 atoms): 865 to 1,595 s each on 16 vCPUs (AMD EPYC).", "r²SCAN relaxation in our DFT code, 3 runs (155 to 261 atoms): 228 to 1,184 s each on 16 vCPUs (AMD EPYC, Intel Xeon).", "r²SCAN single point in our DFT code (261 atoms): 495 s on 16 vCPUs (AMD EPYC).", "r²SCAN single point in our DFT code, 2 runs (155 to 224 atoms): 164 to 225 s each on 16 vCPUs (AMD EPYC, Intel Xeon)."]}